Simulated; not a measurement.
{"material": "amorphous Al₅₈B₂₃Si₁₉ oxide", "family": "silicate glasses and oxynitrides", "design": {"base": "Al", "second": "B", "second_percent": 23, "third": "Si", "third_percent": 19, "fourth": null, "fourth_percent": 0, "nitrogen": 0}, "nominal_atomic_percent": {"Al": 22.35, "B": 8.86, "O": 61.46, "Si": 7.32}, "method": "One cell of this glass, which learned potentials quenched from the melt and DFT then relaxed. One cell's values scatter about the glass's. Springs kept the hot anions from pairing. So fast a quench leaves more disorder than a real glass has, and the composition may really crystallise or unmix. VASP then calculated the cells in r²SCAN+rVV10 at one k-point, without spin. A cell counts as relaxed if no force is over 0.15 eV/Å. A learned potential proposes how the ions follow a strain or a field, and directions in which it slides are pinned. That can leave one cell's modulus a fifth too high. The moduli are Voigt's averages, an upper bound. Neighbours are counted within 1.32 times the cation's usual distance to its three nearest anions, and their means are over the cations. The mean bond length averages each kind of bond's median. The formation energy is from the elements' crystals and molecules, whose runs had their own cutoff and k-meshes, with no correction. The electrons' responses are plain r²SCAN's. The spectrum is of independent electrons on a finer mesh, with the empty bands raised by HSE06's shift. Tauc's line is fitted where α is 30,000 to 200,000 per cm, and no gap is given where it ends well below the cells' lowest transitions. The index is at 633 nm, from ε∞ in a finite field, with that spectrum's dispersion.", "check_against_measurements": {"summary": "Against measurements on dense films and bulk glasses of oxides and oxynitrides, this method's mean error, and its root-mean-square error in a change, were: density 1% low and 5% (45 cases); Young's modulus 18% low and 21% (29 cases); index 1% high and 3% (34 cases); dielectric constant κ 3% low and 37% (76 cases); Tauc gap 13% low and 23% (31 cases, and 1 with no value). Over amorphous materials of all sorts, they were 1% high and 2% for 50 bond lengths, and 1% high and 13% for 53 coordination numbers. No formation energy or thermal conductivity was compared.", "properties": {"density": {"bar": "met", "least_change_taken_as_resolved": "12%"}, "Young's modulus": {"bar": "missed, with an error in a change of 21% (23% among films), against a bar of 11% and 64% for predicting no change", "least_change_taken_as_resolved": "26%"}, "refractive index": {"bar": "missed, with an error in a change of 4.1% among films, against a bar of 3.5% and 19% for predicting no change", "least_change_taken_as_resolved": "7%"}, "dielectric constant κ": {"bar": "missed, with an error in a change of 37% (45% among films), against a bar of 15% and 90% for predicting no change", "least_change_taken_as_resolved": "45%"}, "Tauc gap": {"bar": "missed, with an error in a change of 23%, against a bar of 9% and 39% for predicting no change", "least_change_taken_as_resolved": "26%"}, "mean bond length": {"bar": "missed, with an error in a change of 2.7% among films, against a bar of 2% and 22% for predicting no change", "least_change_taken_as_resolved": "4%"}, "mean coordination number": {"bar": "missed, with an error in a change of 13% (15% among films), against a bar of 10% and 69% for predicting no change", "least_change_taken_as_resolved": "17%"}}}, "atoms_in_the_cell": {"Al": 23, "B": 9, "O": 62, "Si": 7}, "density_g_per_cm3": 2.599, "youngs_modulus_gpa": 87.936, "mean_coordination": 4.051, "mean_bond_length_angstrom": 1.693, "formation_energy_ev_per_atom": -2.949, "bulk_modulus_gpa": 52.797, "shear_modulus_gpa": 35.968, "failures": [], "structure_from_the_learned_potential": {"cubic_cell_side_angstrom": 10.712, "positions_angstrom": {"Al": [[6.989, 7.796, 5.747], [1.199, 6.303, 3.452], [7.178, 10.151, 10.453], [9.23, 3.914, 5.81], [2.646, 8.64, 3.152], [9.36, 10.326, 6.38], [3.237, 2.133, 8.476], [4.833, 4.53, 5.407], [7.419, 6.545, 2.442], [5.436, 10.643, 2.55], [2.13, 3.717, 2.053], [8.615, 5.906, 8.018], [3.751, 4.711, 10.387], [0.233, 3.661, 7.91], [6.218, 2.734, 6.875], [1.152, 1.892, 6.152], [5.996, 5.779, 8.137], [4.925, 0.076, 8.319], [9.395, 7.652, 0.047], [9.729, 4.214, 2.597], [1.249, 9.945, 5.505], [4.343, 5.839, 2.604], [7.153, 2.033, 0.959]], "B": [[3.734, 8.804, 1.06], [10.548, 8.107, 4.055], [8.717, 6.193, 4.284], [6.603, 4.556, 10.105], [1.539, 5.348, 9.126], [5.714, 7.856, 0.834], [1.476, 8.5, 0.057], [7.5, 10.219, 4.539], [9.207, 8.533, 8.681]], "O": [[8.992, 0.765, 7.668], [10.445, 9.01, 5.03], [2.869, 3.127, 3.484], [5.846, 4.486, 6.91], [6.315, 10.186, 8.98], [8.498, 6.813, 1.157], [3.313, 4.842, 6.153], [2.593, 9.584, 4.541], [0.513, 4.505, 9.638], [8.911, 5.576, 5.48], [6.716, 8.685, 0.702], [0.91, 8.097, 3.173], [1.89, 8.778, 9.5], [9.495, 8.942, 7.492], [8.111, 1.107, 10.364], [1.633, 2.42, 7.823], [5.265, 8.045, 5.752], [5.743, 6.758, 1.739], [0.088, 0.579, 5.702], [6.618, 9.931, 3.607], [1.265, 2.81, 0.802], [7.459, 5.223, 9.228], [7.547, 7.128, 4.176], [7.299, 2.558, 8.286], [4.835, 1.686, 7.615], [3.522, 4.736, 1.442], [1.49, 9.979, 7.238], [10.009, 2.493, 9.338], [8.364, 0.607, 4.551], [1.312, 5.374, 7.739], [7.663, 2.858, 5.548], [0.743, 4.832, 2.566], [5.239, 5.307, 3.941], [4.413, 1.025, 3.35], [4.722, 6.906, 8.09], [3.521, 3.179, 9.741], [4.465, 8.079, 0.206], [9.449, 7.131, 9.008], [3.219, 0.388, 9.07], [2.528, 5.85, 9.811], [0.344, 7.946, 0.415], [9.356, 4.415, 7.593], [9.521, 3.049, 3.949], [9.506, 3.594, 0.983], [7.301, 6.809, 7.219], [7.384, 2.224, 2.698], [4.953, 2.767, 5.227], [6.187, 0.502, 1.034], [8.779, 9.144, 9.884], [2.707, 7.41, 6.575], [2.655, 1.453, 5.432], [0.131, 3.286, 6.14], [7.763, 9.454, 5.666], [5.364, 5.154, 9.856], [9.884, 6.943, 3.782], [4.235, 9.274, 2.256], [6.774, 3.593, 0.289], [2.364, 8.912, 1.088], [3.964, 9.347, 7.681], [1.152, 5.946, 5.135], [8.396, 5.228, 3.152], [2.954, 6.846, 3.031]], "Si": [[8.14, 2.174, 4.095], [3.717, 2.044, 4.356], [10.69, 3.266, 10.672], [4.225, 7.859, 6.94], [2.491, 9.774, 8.405], [2.154, 5.893, 6.35], [8.534, 1.706, 8.851]]}}, "structure_relaxed_by_dft": {"cubic_cell_side_angstrom": 10.68, "positions_angstrom": {"Al": [[6.945, 7.782, 5.732], [1.187, 6.292, 3.427], [7.166, 10.108, 10.411], [9.213, 3.889, 5.798], [2.64, 8.617, 3.132], [9.343, 10.294, 6.337], [3.233, 2.133, 8.464], [4.833, 4.526, 5.405], [7.381, 6.499, 2.451], [5.42, 10.612, 2.526], [2.131, 3.705, 2.045], [8.589, 5.878, 7.944], [3.743, 4.748, 10.356], [0.246, 3.651, 7.889], [6.196, 2.727, 6.865], [1.163, 1.895, 6.135], [5.976, 5.785, 8.131], [4.909, 0.073, 8.302], [9.35, 7.576, 0.032], [9.701, 4.198, 2.588], [1.257, 9.937, 5.484], [4.332, 5.817, 2.607], [7.13, 2.021, 0.945]], "B": [[3.724, 8.772, 1.036], [10.514, 8.095, 4.044], [8.693, 6.178, 4.297], [6.601, 4.56, 10.086], [1.521, 5.353, 9.115], [5.704, 7.822, 0.82], [1.454, 8.435, 0.055], [7.474, 10.183, 4.516], [9.192, 8.496, 8.64]], "O": [[8.983, 0.763, 7.628], [10.413, 8.996, 5.025], [2.868, 3.131, 3.483], [5.834, 4.484, 6.908], [6.31, 10.14, 8.931], [8.447, 6.735, 1.142], [3.309, 4.843, 6.137], [2.597, 9.55, 4.528], [0.505, 4.496, 9.621], [8.888, 5.567, 5.507], [6.705, 8.657, 0.7], [0.905, 8.086, 3.155], [1.856, 8.753, 9.467], [9.479, 8.917, 7.455], [8.105, 1.088, 10.335], [1.632, 2.41, 7.809], [5.222, 8.019, 5.72], [5.717, 6.73, 1.74], [0.094, 0.599, 5.657], [6.599, 9.894, 3.577], [1.268, 2.783, 0.804], [7.45, 5.217, 9.191], [7.517, 7.108, 4.173], [7.269, 2.536, 8.273], [4.815, 1.684, 7.603], [3.513, 4.729, 1.438], [1.48, 9.999, 7.219], [9.995, 2.467, 9.31], [8.346, 0.599, 4.539], [1.304, 5.355, 7.722], [7.643, 2.849, 5.537], [0.739, 4.819, 2.544], [5.247, 5.285, 3.93], [4.42, 1.033, 3.338], [4.682, 6.888, 8.068], [3.503, 3.227, 9.689], [4.457, 8.043, 0.186], [9.428, 7.086, 8.955], [3.214, 0.393, 9.074], [2.499, 5.875, 9.805], [0.331, 7.856, 0.408], [9.321, 4.362, 7.582], [9.506, 3.035, 3.94], [9.469, 3.569, 0.983], [7.26, 6.81, 7.204], [7.365, 2.21, 2.682], [4.956, 2.763, 5.224], [6.16, 0.498, 1.008], [8.756, 9.092, 9.855], [2.661, 7.402, 6.565], [2.663, 1.446, 5.424], [0.16, 3.297, 6.109], [7.722, 9.428, 5.655], [5.362, 5.187, 9.856], [9.853, 6.924, 3.782], [4.218, 9.257, 2.229], [6.754, 3.582, 0.291], [2.35, 8.847, 1.081], [3.94, 9.328, 7.66], [1.134, 5.92, 5.108], [8.372, 5.2, 3.173], [2.949, 6.825, 3.034]], "Si": [[8.118, 2.166, 4.082], [3.721, 2.043, 4.348], [10.658, 3.248, 10.641], [4.186, 7.843, 6.916], [2.469, 9.759, 8.39], [2.129, 5.876, 6.33], [8.519, 1.692, 8.819]]}}, "run_times": ["melt and quench on the learned potential PET-MAD-S 1.6 (with VASP's single points, to correct its pressure), 6 runs (96 to 104 atoms): 2,556 to 7,648 s each on 4 vCPUs (AMD EPYC, Intel Xeon).", "r²SCAN+rVV10 relaxation in VASP, 6 runs (96 to 104 atoms): 166 to 381 s each on 16 vCPUs (AMD EPYC, Intel Xeon).", "r²SCAN response to a field in VASP, 4 runs (101 to 104 atoms): 878 to 1,190 s each on 16 vCPUs (AMD EPYC).", "r²SCAN+rVV10 force constants in VASP, 4 runs (101 to 104 atoms): 358 to 610 s each on 16 vCPUs (AMD EPYC).", "r²SCAN+rVV10 elastic constants in VASP, 6 runs (96 to 104 atoms): 554 to 1,369 s each on 16 vCPUs (AMD EPYC, Intel Xeon).", "HSE06 levels in VASP, 4 runs (101 to 104 atoms): 95 to 158 s each on 16 vCPUs (AMD EPYC).", "r²SCAN optical spectrum in VASP, 4 runs (101 to 104 atoms): 267 to 649 s each on 16 vCPUs (AMD EPYC, Intel Xeon)."]}